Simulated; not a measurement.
{"material": "amorphous Si₉₄Y₆ oxynitride with 35% N", "nominal_atomic_percent": {"N": 21.92, "O": 40.72, "Si": 35.12, "Y": 2.24}, "how_its_cells_were_made": "The learned potential PET-MAD-S 1.6 cooled 6 melts of about 101 atoms (starting temperature 4000 to 4500 K) at 87 to 99 K/ps, with its pressure corrected to DFT's, to 45% of their starting temperature, and then to 300 K in a few ps. VASP, in r²SCAN+rVV10 without spin, then relaxed each glass's atoms and volume at 0 K. Springs kept the hot anions from pairing. So fast a quench leaves more disorder than a real glass has, and the composition may really crystallise or unmix.", "cell": "Number 1 of 6. One cell's values scatter about the glass's.", "atoms_in_the_cell": {"N": 22, "O": 40, "Si": 35, "Y": 2}, "structure": {"method": "A learned potential's quench, last relaxed in r²SCAN+rVV10 by our DFT code.", "cubic_cell_side_angstrom": 10.732, "positions_angstrom": {"N": [[3.7, 3.65, 2.47], [8.75, 2.26, 1.4], [2.42, 5.96, 3.34], [4.52, 1.14, 5.91], [4.95, 6.22, 1.97], [1.22, 9.16, 9.86], [3.89, 10.24, 3.69], [8.04, 10.01, 1.72], [7.84, 8.27, 6.39], [9.1, 8.41, 9.26], [6.2, 9.99, 4.59], [6.77, 9.79, 9.93], [2.33, 2.9, 5.01], [0.75, 1.05, 8.68], [5.57, 9.01, 1.88], [4.65, 3.78, 6.59], [9.98, 0.15, 0.06], [10.01, 0.54, 3.09], [2.23, 9.8, 7.16], [5.73, 5.97, 6.64], [5.5, 4.67, 4.19], [4.52, 7.53, 4.22]], "O": [[2.94, 5.22, 0.48], [9.67, 8.63, 3.54], [3.23, 10.42, 9.41], [2.21, 1.33, 2.72], [6.57, 7.38, 0.13], [8.98, 4.83, 0.48], [1.98, 3.43, 9.58], [2.91, 2.05, 7.61], [9.38, 6.31, 7.23], [8.61, 4.54, 3.04], [5.98, 1.03, 0.76], [6.92, 7.25, 8.51], [6.78, 10.53, 7.2], [1.78, 7.94, 5.13], [8.63, 0.83, 8.61], [8.32, 7.02, 1.89], [5.3, 1.86, 3.55], [5.9, 1.34, 8.93], [3.08, 6.01, 6.11], [0.28, 4.82, 4.89], [7.59, 4.15, 5.87], [5.07, 8.47, 7.05], [1.08, 3.67, 2.74], [3.08, 10.21, 1.11], [8.01, 2.13, 3.97], [6.5, 3.45, 2.06], [1.37, 9.53, 2.76], [7.17, 3.16, 10.17], [7.08, 6.8, 4.06], [4.53, 3.19, 10.31], [0.53, 10.18, 5.11], [10.58, 5.97, 2.48], [3.86, 8.01, 10.72], [10.15, 8.45, 1.04], [10.57, 8.62, 7.0], [10.31, 2.27, 5.22], [3.71, 5.25, 8.68], [9.81, 2.79, 9.75], [0.78, 3.47, 7.2], [8.66, 0.12, 5.47]], "Si": [[0.75, 3.33, 5.59], [7.39, 8.19, 9.71], [3.33, 4.27, 9.94], [5.84, 2.23, 10.32], [6.5, 10.18, 0.93], [10.3, 9.17, 10.35], [5.64, 6.29, 3.63], [5.18, 7.6, 0.95], [5.24, 3.39, 3.09], [9.28, 1.26, 4.49], [7.14, 0.26, 8.71], [7.95, 3.07, 2.67], [8.91, 8.52, 2.09], [0.05, 9.85, 3.62], [3.47, 5.32, 2.03], [5.01, 0.56, 4.48], [1.7, 10.32, 8.63], [6.32, 7.51, 7.03], [9.11, 5.62, 1.89], [1.15, 9.08, 6.14], [3.62, 2.49, 6.19], [9.24, 7.87, 7.53], [9.98, 1.2, 9.45], [2.4, 2.83, 3.25], [6.03, 4.48, 5.83], [1.54, 2.55, 8.3], [2.98, 6.92, 4.73], [2.83, 9.29, 10.57], [0.92, 5.16, 3.37], [2.65, 10.52, 2.62], [7.42, 9.86, 5.8], [9.23, 0.6, 1.55], [5.1, 9.03, 3.59], [8.67, 3.3, 0.03], [4.19, 5.36, 7.12]], "Y": [[8.71, 5.84, 5.27], [4.41, 10.4, 7.51]]}}, "density": {"method": "The volume that VASP's r²SCAN+rVV10 gave after the learned potential's quench.", "known_error": "It was 4% from the measured density (root mean square) in 45 oxide glasses and dense films.", "g_per_cm3": 2.83}, "thermal_conductivity": {"method": "Calculated by the harmonic theory of Allen and Feldman, in r²SCAN+rVV10 without spin, by our plane-wave PAW DFT code. That relaxed the cell's atoms again at its volume, to 0.003 eV/Å, and found its force constants by perturbation theory, at 500 eV and Γ. They were interpolated to 4×4×4 wavevectors, with the long-ranged forces of the Born charges. A mode's diffusivity sums its couplings to the others by the heat flux, and we gave that sum's delta function a Gaussian's standard deviation of 1.7 meV, which is four spacings of the lower half of the modes. The modes have Bose–Einstein statistics, and the structure is frozen at every temperature. Anharmonicity, the long free paths of sound waves, any electrons' heat and a film's interfaces are left out.", "known_error": "It usually reads low, and it failed its check on films. For about 55 bulk oxide glasses at room temperature, it gave a median 0.8 of the measured value, and 0.65 to 1.1 for eight in ten. About a quarter of those were measured as diffusivities, which we multiplied by our own heat capacities. For 19 oxide and nitride films the median was 0.8 too, but that range was 0.5 to 1.6, and it predicted the changes between one laboratory's films no better than assuming none. In–Zn and In–Ga–Zn oxides read 0.45 to 0.75, and no oxide of Hf or Zr could be checked. Other temperatures are nearly unchecked, and the cold values can be much lower still, as Si₃N₄'s was at 100 K.", "at_300_k_w_per_m_k": 0.968, "along_x_y_and_z_at_300_k_w_per_m_k": [0.991, 0.908, 1.01], "by_temperature_w_per_m_k": {"100 K": 0.397, "150 K": 0.605, "200 K": 0.761, "250 K": 0.878, "300 K": 0.968, "400 K": 1.09, "500 K": 1.17, "600 K": 1.22}}, "dielectric_response": {"method": "Perturbation theory in r²SCAN+rVV10 by our DFT code, on a shifted 2×2×2 mesh, with the ions' part from the harmonic modes at Γ. One soft mode can dominate that part in a cell.", "known_error": "These weren't themselves checked against measurements. In 356 oxide cells both constants were a median 2% above those of a method in VASP, whose static constant erred by about 25% against measured oxides. That one was 1.6 to 1.8 times too high for five of nine films with much La or Zr, and only 0.4 to 0.6 of the four highest measured constants, those of Nb₂O₅, SrTa₂O₆, LaLuO₃ and a bismuth borate.", "electronic_dielectric_constant": 2.91, "static_dielectric_constant": 5.82, "mean_born_charges_e": {"N": -2.15, "O": -1.81, "Si": 3.21, "Y": 3.59}}, "run_times": ["r²SCAN+rVV10 relaxation, perturbation theory with a field and Allen–Feldman sums in our DFT code (99 atoms): 367 s on 16 vCPUs (AMD EPYC)."]}